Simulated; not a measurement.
{"formula": "LaMn2GeP", "space_group": "I4mm", "property": "magnetocrystalline anisotropy and orbital moments", "method": {"name": "r²SCAN with spin–orbit coupling, in the projected form, by second variation, summed by tetrahedra, without the spins' canting", "program": "dft", "known_error": "On 20 ferromagnetic metals in our tests, given their measured structures and orders, it had the measured easy direction for 16 and the anisotropy constant within a factor of two for 10, but another order can reverse its sign. r²SCAN has no unique form for spins that can tilt. On 60 random magnets with small cells, in the DFT code but with smearing, older PAW data and coarser k-meshes, the spin–orbit part in its multicollinear form, which we trust less, differed from the projected form's by a median of 21%, and had the other sign for 6."}, "notes": ["These values belong to the calculated collinear order, which may well not be the real one, and another order would have others.", "In the calculated order, spins are opposed in all of the Mn–Mn pairs at 2.89 Å and in none at 4.09 Å. The real crystal's pattern can be another.", "The anisotropy is for 0 K, and includes the dipolar energy. We haven't tested the orbital moments against measurements.", "The remaining notes are on the crystal's structure and ground state.", "r²SCAN can give a metal moments that are too large, or that the real one lacks, and can choose the wrong order.", "r²SCAN's large moments on Mn made several metals' volumes over 5% too large in our tests."], "values": {"anisotropy_constant_MJ_per_m3": 0.99, "anisotropy_energy_meV_per_magnetic_atom": 0.29, "easy_axis": "c", "direction_is_clear_of_the_k_point_error": true, "orbital_moments_μB": {"spins along c": {"Mn": 0.009}, "spins along a": {"Mn": 0.013}}}, "structure": {"cell": {"a": 4.088, "c": 11.198}, "sites": [["La", "2a", 0, 0, 0], ["Mn", "4b", 0, 0.5, 0.2453], ["Ge", "2a", 0, 0, 0.3758], ["P", "2a", 0, 0, 0.6254]], "relaxed_in": "r²SCAN", "starting_structure": "a calculated one from the Open Quantum Materials Database"}, "ground_state": {"method": "r²SCAN", "program": "dft", "energy_above_hull_meV_per_atom": 36, "magnetic_order": "antiferromagnetic"}, "notes_on_the_results": {"notes": ["Spin–orbit coupling is added to the collinear state by second variation. In r²SCAN the spin moments within atomic spheres are Mn ±3.56 μB.", "The easy axis is c. Spins at right angles to it, along a, cost 0.290 meV per magnetic atom more, so K = 0.99 MJ/m³, to within about 0.02 from the k-points and how they are summed.", "In meV per magnetic atom, the energy along a less that along c is made of +0.216 from spin–orbit coupling in second variation with smearing, +0.013 from removing the smearing and +0.061 from the dipolar fields between the atoms (without a sample's shape). Half the change in each element's spin–orbit energy is La +0.071, Mn +0.089, Ge +0.046, P +0.007. That splits what two elements cause together equally between them, and would add up to the first part if second order were exact.", "Orbital moments are means over a site's atoms, projected on orthogonalised (Löwdin) atomic orbitals, in second variation, and positive where parallel to the atom's spin.", "The dipolar part is summed over the spin density of the run without spin–orbit coupling. It leaves out each atom's field on itself, taking an atom to be all the points that lie nearest to it. With touching spheres as the atoms, it would be +0.060 meV per magnetic atom, in place of +0.061.", "In its projected form, r²SCAN sees the spin density only along the direction that is being tested, so a tilt of the spins away from that direction has no exchange field. Symmetry lets the spins cant when they lie along some of these directions. The projected form leaves out the energy of that canting, which can exceed the whole anisotropy, and reverse its sign.", "The finest k-mesh has 1,600 points. The directions' energies are summed on it by tetrahedra, which have no smearing but converge more slowly with the k-mesh. The density, the spin and orbital moments and the elements' shares have a Gaussian smearing of 0.1 eV. The PAW data and the cutoff, of 528 eV, are the defaults of the DFT code."]}, "run_times": {"this_property": ["r²SCAN single point (10 atoms, 200 k-points, spin-polarised): 38 s on 4 vCPUs (Intel Xeon).", "NumPy and SciPy, dipolar sum over the spin density: 7 s on 4 vCPUs (Intel Xeon).", "r²SCAN single point with force-theorem magnetic anisotropy, continued from the converged state (10 atoms, 200 k-points, 1,600-point k-mesh for the non-self-consistent bands, spin-polarised): 8.5 min on 4 vCPUs (Intel Xeon).", "Together these used 37 vCPU-minutes."]}}